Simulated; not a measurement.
{"formula": "Bi3GaSb2O11", "space_group": "Pc", "property": "refractive index and optical absorption", "method": {"name": "r²SCAN by independent particles, moved to HSE06's gap, without excitons, local fields, phonons or spin–orbit coupling", "program": "dft", "known_error": "In our tests on 54 crystals with direct gaps over 1.2 eV, it missed the refractive index measured below the gap by 3% on average, while Abbe numbers were about a quarter too high, and absorption near the edge was often only half the measured."}, "notes": ["If p, d or f levels of Bi and Sb form a band edge, spin–orbit coupling mixes them, which can brighten a weak or forbidden transition, though not one that parity forbids.", "The onsets share the error of HSE06's gap. In our tests on 56 compounds of Tl, Pb or Bi, HSE06 without spin–orbit coupling missed the measured gap by 0.5 eV on average, and was usually too wide.", "Coordinates of k are in the reciprocal axes of the conventional cell.", "The remaining notes are on the crystal's structure and ground state.", "With spin–orbit coupling a gap in r²SCAN is usually too narrow, so it needn't be nearer the real one than the gap without."], "caution": "Some of these results are doubtful; see the notes after them.", "values": {"refractive_index_at_long_wavelengths": 2.2, "electronic_permittivity": 4.86, "refractive_index_at_589_nm": 2.27, "refractive_index_at_589_nm_by_polarisation": {"at 30° from c": 2.26, "along b": 2.27, "at 15° from a": 2.27}, "birefringence_at_long_wavelengths": 0.008, "birefringence_at_589_nm": 0.01, "abbe_number": 27, "onset_of_direct_absorption_at_1_per_μm_eV": 4.34, "onset_above_band_gap_eV": 0.09, "onset_of_direct_absorption_at_10_per_μm_eV": 4.89, "direct_absorption_at_589_nm_per_μm": 0, "efficiency_of_an_ideal_solar_cell_0.5_μm_thick_by_direct_absorption_percent": 0.0}, "structure": {"cell": {"a": 9.49, "b": 9.54, "c": 13.471, "beta": 134.91}, "sites": [["Bi", "2a", 0, 0.012, 0], ["Bi", "2a", 0.0296, 0.3607, 0.6136], ["Bi", "2a", 0.223, 0.0895, 0.857], ["Bi", "2a", 0.4808, 0.4886, 0.4809], ["Bi", "2a", 0.7024, 0.1404, 0.6101], ["Bi", "2a", 1.0013, 0.3987, 0.8577], ["Ga", "2a", 0.1554, 0.2568, 0.2384], ["Ga", "2a", 0.326, 0.2487, 0.5684], ["Sb", "2a", 0.4877, 0.4091, 0.2313], ["Sb", "2a", 0.4867, 0.0919, 0.2308], ["Sb", "2a", 0.644, 0.2511, 0.8855], ["Sb", "2a", 0.8448, 0.2458, 0.238], ["O", "2a", 0.0397, 0.2455, 0.4465], ["O", "2a", 0.2013, 0.3478, 0.8376], ["O", "2a", 0.2712, 0.0917, 0.2256], ["O", "2a", 0.2862, 0.4166, 0.2388], ["O", "2a", 0.3204, 0.036, 0.5694], ["O", "2a", 0.3369, 0.4639, 0.5695], ["O", "2a", 0.3497, 0.2508, 0.0949], ["O", "2a", 0.3484, 0.2568, 0.7274], ["O", "2a", 0.3729, 0.2608, 0.4486], ["O", "2a", 0.6308, 0.2501, 0.0261], ["O", "2a", 0.626, 0.2498, 0.3684], ["O", "2a", 0.6234, 0.2436, 0.7268], ["O", "2a", 0.6549, 0.4606, 0.8913], ["O", "2a", 0.6481, 0.0393, 0.8896], ["O", "2a", 0.6964, 0.4058, 0.2275], ["O", "2a", 0.7005, 0.0883, 0.2324], ["O", "2a", 0.7889, 0.356, 0.6312], ["O", "2a", 0.9368, 0.2401, 0.0249], ["O", "2a", 0.9885, 0.141, 0.6323], ["O", "2a", 0.9857, 0.1533, 0.837], ["O", "2a", 1.0124, 0.1105, 0.2471], ["O", "2a", 1.0001, 0.3906, 0.2459]], "relaxed_in": "r²SCAN", "starting_structure": "a calculated one from the Materials Project"}, "ground_state": {"method": "r²SCAN", "program": "dft", "energy_above_hull_meV_per_atom": 0, "magnetic_order": "none"}, "notes_on_the_results": {"notes": ["Every transition is moved up by 0.81 eV, which makes the least direct gap 4.32 eV, as in HSE06. The band gap in HSE06 is 4.25 eV, and without phonons nothing is absorbed between the two.", "The transition across r²SCAN's least direct gap, at a point near k = (0.44, 0, −0.34), is weak: its Kane energy 2|p|²/m is 0.07 eV, as a mean over polarisations. That is summed over the 2 transitions within about 0.03 eV of the lowest. The first transition at that point whose mean Kane energy is 1 eV or more lies 0.71 eV higher.", "The polarisations' onsets lie close together: their spread, from where one reaches 1 per μm to where all do, is 0.02 eV.", "Up to 11 eV, the mean ε₂, smoothed by 0.1 eV, has a peak of 7.9 at 6.9 eV.", "Spin–orbit coupling, which is left out, narrows the least direct gap by 0.41 eV, and may move the onsets by as much.", "The remaining notes are on the crystal's structure and ground state.", "The ground state's band edges weren't searched for again with spin–orbit coupling, so its gap with that may be too wide.", "Without spin–orbit coupling, a wide gap in r²SCAN of an oxide of Bi is typically within about 10% of the measured edge of absorption."]}, "run_times": {"this_property": ["HSE06 single point with band energies (68 atoms, 8 k-points, bands at 8 k-points): 93 s on 32 vCPUs (AMD EPYC).", "r²SCAN single point with independent-particle optics (68 atoms, 3×3×3 k-mesh, 498 bands, k·p interpolation between the k-points): 3.3 min on 16 vCPUs (Intel Xeon).", "r²SCAN single point with independent-particle optics (68 atoms, 3×3×3 k-mesh, 1 k-point for the optics, 112 empty bands): 2.4 min on 16 vCPUs (Intel Xeon).", "Together these used 2.3 vCPU-hours."]}}